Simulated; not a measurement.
{"formula": "MnRh6Zn", "space_group": "P4/mmm", "property": "plasma frequency and Fermi velocity", "method": {"name": "r²SCAN", "program": "The DFT code and BoltzTraP2 26.3.1", "known_error": "In our tests on 28 metals, its plasma frequencies missed the measured ones by 13% in the median and were mostly too high, most of all in the magnets Fe and FeSn, at 1.7 and 2.6 times the measured."}, "notes": ["BoltzTraP2 interpolated the bands from 4225 irreducible k-points. The sums over the Fermi surface are at 300 K, without spin–orbit coupling. The plasma frequency is Drude's, unscreened. All electrons are taken to have one mean free path λ, which isn't calculated. Correlations that make electrons heavier are left out.", "These are the figures of the magnetic order that is given, and can change much with that order.", "The remaining notes are on the crystal's structure and ground state.", "r²SCAN can give a metal moments that are too large, or that the real one lacks, and can choose the wrong order."], "structure": {"cell": {"a": 5.376, "c": 3.78}, "sites": [["Mn", "1a", 0, 0, 0], ["Rh", "2f", 0, 0.5, 0], ["Rh", "4k", 0.2491, 0.2491, 0.5], ["Zn", "1c", 0.5, 0.5, 0]], "relaxed_in": "r²SCAN", "starting_structure": "a calculated one from the Alexandria database"}, "values": {"plasma_frequency_eV": 4.19, "rms_fermi_velocity_1e5_m_per_s": 2.97, "resistivity_times_mean_free_path_1e-16_ohm_m2": 9.37, "lowest_plasma_frequency_eV": 4.17, "highest_plasma_frequency_eV": 4.23, "resistivity_times_mean_free_path_along_best_axis_1e-16_ohm_m2": 9.28, "resistivity_times_mean_free_path_along_worst_axis_1e-16_ohm_m2": 9.42}, "ground_state": {"method": "r²SCAN", "program": "dft", "energy_above_hull_meV_per_atom": 54, "magnetic_order": "antiferromagnetic"}, "notes_on_the_results": {"notes": ["The plasma frequency is 4.17 eV in the ab plane and 4.23 along c, with a root mean square of 4.19. On their own k-mesh, these sums have 1.04 states per eV and atom at the Fermi level.", "The resistivity times λ is 9.42 × 10⁻¹⁶ Ω m² in the ab plane and 9.28 along c, with a harmonic mean of 9.37."]}, "run_times": {"this_property": ["r²SCAN single point with band energies, 28 runs (16 atoms, 400 k-points, spin-polarised): from 22 s (bands at 48 k-points) to 84 s (bands at 320 k-points) on 16 vCPUs (AMD EPYC), summing to 24 min.", "BoltzTraP2, band interpolation and Boltzmann transport, 5 runs (16 atoms): from 5 s (30 bands, 48 irreducible k-points) to 29 s (30 bands, 1,575 irreducible k-points) on 4 vCPUs (AMD EPYC), summing to 85 s.", "BoltzTraP2, band interpolation and Boltzmann transport (16 atoms, 30 bands, 4,225 irreducible k-points): 2.6 min on 32 vCPUs (AMD EPYC).", "Together these used 7.8 vCPU-hours."]}}